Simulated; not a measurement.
{"formula": "K3AuS2", "space_group": "R-3c", "property": "electric field gradients and quadrupole couplings", "method": {"name": "r²SCAN+rVV10", "program": "dft", "known_error": "These runs use's own PAW data, which differ from the ground state's."}, "notes": ["The gradients are for atoms at rest. Vzz is the tensor's principal value of largest size. A coupling is the size of eQVzz/h, for the isotope's tabulated quadrupole moment Q (Stone, IAEA, INDC(NDS)-0833, 2021).", "Spin–orbit coupling is left out, which can move the gradients at and beside Au. In our tests it moved some heavy elements' by next to nothing, and Bi's in Bi₂Se₃ by over half.", "The remaining notes are on the crystal's structure and ground state.", "The gap in r²SCAN+rVV10 is typically 20 to 30% too narrow, by our tests."], "values": {"sites": {"K": {"Vzz_1e21_V_per_m2": 1.23, "asymmetry": 0.75, "isotope": "39K", "quadrupole_coupling_size_MHz": 1.8, "highest_NQR_line_MHz": 0.979}, "Au": {"Vzz_1e21_V_per_m2": -61.3, "asymmetry": 0.0, "Vzz_axis": "along c (towards a neighbouring S)", "isotope": "197Au", "quadrupole_coupling_size_MHz": 810, "highest_NQR_line_MHz": 405}, "S": {"Vzz_1e21_V_per_m2": 10.4, "asymmetry": 0.0, "isotope": "33S", "quadrupole_coupling_size_MHz": 17.5, "highest_NQR_line_MHz": 8.75}}}, "structure": {"cell": {"a": 8.539, "c": 17.568}, "sites": [["K", "18e", 0.284, 0, 0.25], ["Au", "6b", 0, 0, 0], ["S", "12c", 0, 0, 0.1317]], "relaxed_in": "r²SCAN+rVV10", "starting_structure": "a calculated one, made by putting other elements into a structure from the Materials Project or the Crystallography Open Database and relaxing it with the learned potential PET-OMat"}, "ground_state": {"method": "r²SCAN+rVV10", "program": "dft", "energy_above_hull_meV_per_atom": 0, "magnetic_order": "none"}, "notes_on_the_results": {"notes": ["By Löwdin's projections in the DFT code, Au's d orbitals hold 9.69 electrons, and dxy + dx²−y² − (dxz + dyz)/2 − dz² is +0.27, with z along the axis of Vzz. These counts move charge from anions to cations, so they compare only between sites with like neighbours, and to about 0.03 electron. A positive imbalance makes Vzz more positive, but uneven p orbitals, which aren't counted, often outweigh it.", "The gradient at Au is less sure than the known error says. Those of linear gold(I) were 11 to 38% too small, and those of square-planar gold(III) up to 1.9 mm/s off, most of all where the measured one is near zero."]}, "run_times": {"this_property": ["r²SCAN+rVV10 single point with electric field gradients (12 atoms, 5×5×5 k-mesh): 13 s on 4 vCPUs (Intel Xeon).", "r²SCAN+rVV10 single point (12 atoms, 5×5×5 k-mesh): 30 s on 4 vCPUs (Intel Xeon).", "Together these used 2.9 vCPU-minutes."]}}